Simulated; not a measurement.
{"series": "Ions by the loss of OiPr from La(OiPr)2X, in the gas", "what_changes": "the ligand X", "about": "These values are gathered from the members' own records, and the series may have further members that aren't given here. A pair of members is compared in the methods that have both. The methods disagree on it if two put it in opposite orders, each by more than any stated margin, and it's otherwise too close to tell if one is within that margin. Signs are counted likewise. A percentage is null where the mean size is within the margin. Agreement between methods doesn't show that they're right.", "quantities": [{"quantity": "the threshold at 0 K of dissociative attachment, with the electron on what is lost, in eV", "methods_and_checks": ["A threshold is the least energy that an electron has to bring for the parts at rest, with no barrier or resonance calculated, and a negative one means that the step gives out energy. Single points in PySCF, in a triple-zeta basis with diffuse functions (quadruple zeta for CCSD(T)), on ωB97X-D3(BJ) structures, with a shared spin–orbit shift and, unless the value is vertical, zero-point energy. A member may never have been made. Each ion has the lowest form that any start reached. Other isomers weren't searched for, and may lie lower. Thresholds of attachment aren't checked against measurements."], "members": [{"member": "e⁻ + LaH(OiPr)2 → LaH(OiPr) + OiPr⁻ (X = H)", "ωB97M-V": 3.19, "PBE0-D3(BJ)": 3.02, "r²SCAN-D4": 2.94, "B2GP-PLYP-D3(BJ)": 3.11}, {"member": "e⁻ + La(NH2)(OiPr)2 → La(NH2)(OiPr) + OiPr⁻ (X = NH2, amido)", "ωB97M-V": 3.09, "PBE0-D3(BJ)": 2.92, "r²SCAN-D4": 2.84, "B2GP-PLYP-D3(BJ)": 3.0}, {"member": "e⁻ + La(OH)(OiPr)2 → La(OH)(OiPr) + OiPr⁻ (X = OH, hydroxo)", "ωB97M-V": 3.05, "PBE0-D3(BJ)": 2.88, "r²SCAN-D4": 2.81, "B2GP-PLYP-D3(BJ)": 2.96}], "agreement": {"margin": 0.05, "all methods": {"on_each_member's_sign": {"agree": 3, "disagree": 0}, "on_each_pair's_order": {"agree": 2, "disagree": 0, "too_close_to_tell": 1}}, "PBE0-D3(BJ) against ωB97M-V": {"on_each_member's_sign": {"agree": 3, "disagree": 0}, "on_each_pair's_order": {"agree": 2, "disagree": 0, "too_close_to_tell": 1}, "mean_difference": -0.17, "mean_absolute_difference_as_percent_of_the_mean_size": 5.5, "mean_absolute_difference_in_changes_between_members_as_percent_of_their_mean_size": 0.0}, "r²SCAN-D4 against ωB97M-V": {"on_each_member's_sign": {"agree": 3, "disagree": 0}, "on_each_pair's_order": {"agree": 2, "disagree": 0, "too_close_to_tell": 1}, "mean_difference": -0.247, "mean_absolute_difference_as_percent_of_the_mean_size": 7.9, "mean_absolute_difference_in_changes_between_members_as_percent_of_their_mean_size": 7.1}, "B2GP-PLYP-D3(BJ) against ωB97M-V": {"on_each_member's_sign": {"agree": 3, "disagree": 0}, "on_each_pair's_order": {"agree": 2, "disagree": 0, "too_close_to_tell": 1}, "mean_difference": -0.0867, "mean_absolute_difference_as_percent_of_the_mean_size": 2.8, "mean_absolute_difference_in_changes_between_members_as_percent_of_their_mean_size": 7.1}}}, {"quantity": "the threshold at 0 K of dissociative ionisation, in eV", "methods_and_checks": ["A threshold is the least energy that an electron has to bring for the parts at rest, with no barrier or resonance calculated, and a negative one means that the step gives out energy. Single points in PySCF, in a triple-zeta basis with diffuse functions (quadruple zeta for CCSD(T)), on ωB97X-D3(BJ) structures, with a shared spin–orbit shift and, unless the value is vertical, zero-point energy. A member may never have been made. Each ion has the lowest form that any start reached. Other isomers weren't searched for, and may lie lower. The check that follows covers only the members that are marked as within it. On 16 measured thresholds of dissociative ionisation (of halomethanes, three hydrides and three carbonyls), ωB97M-V is off by a mean of 0.25 eV (2.1%), which passes the limit of 3% that was set beforehand, as do its trends."], "members": [{"member": "e⁻ + LaH(OiPr)2 → LaH(OiPr)⁺ + OiPr + 2 e⁻ (X = H)", "ωB97M-V": 9.91, "PBE0-D3(BJ)": 9.74, "r²SCAN-D4": 9.7, "B2GP-PLYP-D3(BJ)": 9.96}, {"member": "e⁻ + La(NH2)(OiPr)2 → La(NH2)(OiPr)⁺ + OiPr + 2 e⁻ (X = NH2, amido)", "ωB97M-V": 9.49, "PBE0-D3(BJ)": 9.3, "r²SCAN-D4": 9.23, "B2GP-PLYP-D3(BJ)": 9.55}, {"member": "e⁻ + La(OH)(OiPr)2 → La(OH)(OiPr)⁺ + OiPr + 2 e⁻ (X = OH, hydroxo)", "ωB97M-V": 9.49, "PBE0-D3(BJ)": 9.32, "r²SCAN-D4": 9.26, "B2GP-PLYP-D3(BJ)": 9.56}], "agreement": {"margin": 0.05, "all methods": {"on_each_member's_sign": {"agree": 3, "disagree": 0}, "on_each_pair's_order": {"agree": 2, "disagree": 0, "too_close_to_tell": 1}}, "PBE0-D3(BJ) against ωB97M-V": {"on_each_member's_sign": {"agree": 3, "disagree": 0}, "on_each_pair's_order": {"agree": 2, "disagree": 0, "too_close_to_tell": 1}, "mean_difference": -0.177, "mean_absolute_difference_as_percent_of_the_mean_size": 1.8, "mean_absolute_difference_in_changes_between_members_as_percent_of_their_mean_size": 4.8}, "r²SCAN-D4 against ωB97M-V": {"on_each_member's_sign": {"agree": 3, "disagree": 0}, "on_each_pair's_order": {"agree": 2, "disagree": 0, "too_close_to_tell": 1}, "mean_difference": -0.233, "mean_absolute_difference_as_percent_of_the_mean_size": 2.4, "mean_absolute_difference_in_changes_between_members_as_percent_of_their_mean_size": 11.9}, "B2GP-PLYP-D3(BJ) against ωB97M-V": {"on_each_member's_sign": {"agree": 3, "disagree": 0}, "on_each_pair's_order": {"agree": 2, "disagree": 0, "too_close_to_tell": 1}, "mean_difference": 0.06, "mean_absolute_difference_as_percent_of_the_mean_size": 0.6, "mean_absolute_difference_in_changes_between_members_as_percent_of_their_mean_size": 4.8}}}, {"quantity": "the threshold at 0 K of dissociative attachment, with the electron on what remains, in eV", "methods_and_checks": ["A threshold is the least energy that an electron has to bring for the parts at rest, with no barrier or resonance calculated, and a negative one means that the step gives out energy. Single points in PySCF, in a triple-zeta basis with diffuse functions (quadruple zeta for CCSD(T)), on ωB97X-D3(BJ) structures, with a shared spin–orbit shift and, unless the value is vertical, zero-point energy. A member may never have been made. Each ion has the lowest form that any start reached. Other isomers weren't searched for, and may lie lower. Thresholds of attachment aren't checked against measurements."], "members": [{"member": "e⁻ + LaH(OiPr)2 → LaH(OiPr)⁻ + OiPr (X = H)", "ωB97M-V": 4.26, "PBE0-D3(BJ)": 4.07, "r²SCAN-D4": 4.13, "B2GP-PLYP-D3(BJ)": 4.25}, {"member": "e⁻ + La(NH2)(OiPr)2 → La(NH2)(OiPr)⁻ + OiPr (X = NH2, amido)", "ωB97M-V": 4.18, "PBE0-D3(BJ)": 3.99, "r²SCAN-D4": 4.06, "B2GP-PLYP-D3(BJ)": 4.15}, {"member": "e⁻ + La(OH)(OiPr)2 → La(OH)(OiPr)⁻ + OiPr (X = OH, hydroxo)", "ωB97M-V": 4.14, "PBE0-D3(BJ)": 3.95, "r²SCAN-D4": 4.03, "B2GP-PLYP-D3(BJ)": 4.12}], "agreement": {"margin": 0.05, "all methods": {"on_each_member's_sign": {"agree": 3, "disagree": 0}, "on_each_pair's_order": {"agree": 2, "disagree": 0, "too_close_to_tell": 1}}, "PBE0-D3(BJ) against ωB97M-V": {"on_each_member's_sign": {"agree": 3, "disagree": 0}, "on_each_pair's_order": {"agree": 2, "disagree": 0, "too_close_to_tell": 1}, "mean_difference": -0.19, "mean_absolute_difference_as_percent_of_the_mean_size": 4.5, "mean_absolute_difference_in_changes_between_members_as_percent_of_their_mean_size": 0.0}, "r²SCAN-D4 against ωB97M-V": {"on_each_member's_sign": {"agree": 3, "disagree": 0}, "on_each_pair's_order": {"agree": 2, "disagree": 0, "too_close_to_tell": 1}, "mean_difference": -0.12, "mean_absolute_difference_as_percent_of_the_mean_size": 2.9, "mean_absolute_difference_in_changes_between_members_as_percent_of_their_mean_size": 16.7}, "B2GP-PLYP-D3(BJ) against ωB97M-V": {"on_each_member's_sign": {"agree": 3, "disagree": 0}, "on_each_pair's_order": {"agree": 2, "disagree": 0, "too_close_to_tell": 1}, "mean_difference": -0.02, "mean_absolute_difference_as_percent_of_the_mean_size": 0.5, "mean_absolute_difference_in_changes_between_members_as_percent_of_their_mean_size": 16.7}}}]}